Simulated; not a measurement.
{"formula": "Sr2CaWO6", "space_group": "Fm-3m", "property": "lattice thermal conductivity", "of": {"temperature_K": 300}, "method": {"name": "harmonic phonons by finite displacements in r²SCAN", "program": "Our DFT code for the forces and phonopy 4.13 for the interpolation, with our own scripts for the force constants and sums", "known_error": "In our tests of r²SCAN, 11 of 136 crystals with a measured structure had an imaginary mode, and in 7 crystals whose lowest mode was at 20i to 73i cm⁻¹, VASP's lay within 9 cm⁻¹ of it."}, "notes": ["The values leave out spin–orbit coupling.", "The remaining notes are on the crystal's structure and ground state.", "In a wide-gap oxide of Ti, V, Nb, Ta, Mo or W, the gap in r²SCAN is typically 0 to 15% below the measured edge of absorption, by our tests."], "caution": "Some of these results are doubtful; see the notes after them.", "structure": {"cell": {"a": 8.262}, "sites": [["Sr", "8c", 0.25, 0.25, 0.25], ["Ca", "4a", 0, 0, 0], ["W", "4b", 0.5, 0.5, 0.5], ["O", "24e", 0.2687, 0, 0]], "relaxed_in": "r²SCAN", "starting_structure": "a calculated one from the Materials Project"}, "values": {"conductivity_W_per_m_K": null}, "ground_state": {"method": "r²SCAN", "program": "our DFT code", "energy_above_hull_meV_per_atom": 68, "magnetic_order": "none"}, "notes_on_the_results": {"notes": ["No conductivity was calculated, since the Boltzmann equation needs every phonon to be real.", "There are imaginary modes at 6 of the 6 wavevectors that were calculated. The lowest calculated mode is 184i cm⁻¹ at Γ. It has 100% of its kinetic energy on O. O moves furthest. So the crystal would distort at 0 K, unless zero-point motion prevents it. Heat can make such a structure stable, which harmonic phonons can't show.", "The remaining notes are on the crystal's structure and ground state.", "The crystal lies 68 meV per atom above another structure of this formula, a measured one (COD 2104688) in space group P2_1/c."]}, "run_times": {"this_property": ["Our DFT code, r²SCAN single point, 5 runs (10 atoms, 128 k-points): 5 to 15 s each on 4 vCPUs (AMD EPYC), summing to 63 s.", "Our DFT code, r²SCAN single point, 20 runs: from 9 s (20 atoms, 64 k-points) to 25 s (40 atoms, 32 k-points) on 16 vCPUs (AMD EPYC), summing to 5.8 min.", "Our DFT code, r²SCAN DFPT permittivity and Born charges with their ground state (10 atoms, 4×4×4 k-mesh, further k-points of its own for the field's response): 10 s on 4 vCPUs (AMD EPYC).", "phonopy, phonon spectrum and thermal properties from given force constants (10 atoms): 2 s on 4 vCPUs (AMD EPYC).", "phonopy, phonon density of states from given force constants (10 atoms): 2 s on 4 vCPUs (AMD EPYC).", "Together these used 99 vCPU-minutes."]}}